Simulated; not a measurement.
{"formula": "HfV2O6", "space_group": "C2/m", "property": "Bader charges", "method": {"name": "r²SCAN+U (U = 1 eV on V), with Bader's analysis of the density", "program": "our DFT code", "known_error": "In our tests on over 100 crystals, our DFT code's and VASP's mean charges of an element differed by 0.01 e in the median, and by about 0.3 e at most, in perchlorates, where our DFT code's match a calculation with all the electrons."}, "notes": ["Sites are numbered by element in the order of the structure's list, and are given only where an element's atoms differ by 0.05 e or more.", "A Bader charge is not an oxidation state: in a salt it's usually smaller, and in an alloy it also counts how the atoms share the space.", "Our own script averages the atoms' charges, and gives any maximum of the density on a bond between two like atoms of a non-metal or metalloid to those atoms.", "The values leave out spin–orbit coupling.", "The remaining notes are on the crystal's structure and ground state.", "r²SCAN+U can choose the wrong magnetic order, or give one to a crystal that really has none.", "A U can give moments to a compound with one d electron that really has none, as it does the metal SrVO₃, and VO₂, whose ions really pair."], "values": {"mean_charges_e": {"Hf": 2.79, "V": 2.17, "O": -1.19}, "charges_of_unlike_sites_e": {"O1": -1.09, "O2": -1.18, "O3": -1.29}, "mean_basin_volumes_Å3": {"Hf": 10.3, "V": 7.8, "O": 15.5}}, "structure": {"cell": {"a": 10.33, "b": 3.385, "c": 7.069, "beta": 97.7}, "sites": [["Hf", "2a", 0, 0, 0], ["V", "4i", 0.2534, 0, 0.677], ["O", "4i", 0.1188, 0, 0.7857], ["O", "4i", 0.1926, 0, 0.4003], ["O", "4i", 0.397, 0, 0.8784]], "relaxed_in": "r²SCAN+U (U = 1 eV on V)", "starting_structure": "a calculated one from the Alexandria database"}, "ground_state": {"method": "r²SCAN+U", "program": "our DFT code", "energy_above_hull_meV_per_atom": 53, "magnetic_order": "antiferromagnetic"}, "notes_on_the_results": {"notes": ["The basins leave out 3% of the cell, where the density is under 0.001 electrons per bohr³."]}, "run_times": {"this_property": ["Our DFT code, r²SCAN+U single point with Bader charges (18 atoms, 192 k-points, spin-polarised): 27 s on 16 vCPUs (AMD EPYC)."]}}